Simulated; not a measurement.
{"formula": "LiBa4Ga5Se12", "space_group": "P-42_1c", "property": "relaxed structure and ground state", "method": {"name": "HSEsol", "program": "dft", "in_general": "The crystal is relaxed with density functional theory in a plane-wave PAW code, using HSEsol, a hybrid of PBEsol with a quarter of exact exchange at short range, with spin. DFT starts from a learned potential's guess (PET-MAD or PET-OMat) where that lies near the starting structure, and from the starting structure too where the guess goes far. A few collinear magnetic orders are tried wherever a moment survives, and the relaxation keeps the starting symmetry unless such an order lowers it. All this is at 0 K, for perfectly ordered crystals, without zero-point energy, spin–orbit coupling, a Hubbard U or long-range dispersion forces. Here r²SCAN relaxes each crystal first and searches its magnetic orders. HSEsol then relaxes it again on a coarser k-mesh, and its energy is corrected to the usual mesh by the change that r²SCAN shows between the two. In HSE06, where we tested it, that leaves an error of about 2 meV per atom in an insulator, and up to 20 in a metal. Where both functionals give a crystal no moments and a gap of over 0.15 eV, and r²SCAN shows that the coarser mesh displaces its structure, that is corrected in the same way.", "caveats": ["HSEsol keeps HSE06's screening length, which HSE06's authors chose partly by its agreement with 13 solids' measured band gaps, and this crystal may have been among them."]}, "structure": {"cell": {"a": 13.555, "c": 6.481}, "sites": [["Li", "2a", 0, 0, 0], ["Ba", "8e", 0.0207, 0.307, 0.051], ["Ga", "2b", 0, 0, 0.5], ["Ga", "8e", 0.1432, 0.7562, 0.5515], ["Se", "8e", 0.014, 0.6417, 0.55], ["Se", "8e", 0.0963, 0.9038, 0.7345], ["Se", "8e", 0.1961, 0.7936, 0.2069]], "relaxed_in": "HSEsol", "starting_structure": "a measured one from the Crystallography Open Database", "before_relaxation": {"space_group": "P-42_1c", "cell": {"a": 13.591, "c": 6.515}, "sites": [["Li", "2a", 0, 0, 0], ["Ba", "8e", 0.0224, 0.2997, 0.0478], ["Ga", "2b", 0, 0, 0.5], ["Ga", "8e", 0.1416, 0.7566, 0.553], ["Se", "8e", 0.0123, 0.6405, 0.5455], ["Se", "8e", 0.0896, 0.9, 0.7392], ["Se", "8e", 0.196, 0.7919, 0.2097]]}}, "values": {"volume_Å3_per_atom": 27.07, "density_g_per_cm3": 5.17, "formation_energy_eV_per_atom": -1.406, "band_gap_eV": 2.9, "least_direct_gap_eV": 2.9, "magnetic_order": "none"}, "measured": ["Measured at 93 K: a = 13.591 Å and c = 6.515 Å (Yin et al., Dalton Transactions, 2012; COD 7018053). The relaxed volume is 1.1% smaller. In the measured cell, the relaxed fractional coordinates put every atom within 0.11 Å of its measured place."], "notes_on_the_results": {"notes": ["Relaxed LiBa₄Ga₅Se₁₂: space group P-42_1c, 44 atoms in the primitive cell, 27.07 Å³ per atom, 5.17 g/cm³", "Neighbours: Li has 4 Se at 2.52 Å [LiSe₄ tetrahedron, angles 94 to 118°]. Ba has 9 Se (7 at 3.25 to 3.39 and 2 at 3.86 to 4.15 Å) and 3 Ga (1 at 3.81 and 2 at 4.02 Å) [1 more Se at 4.81 Å]. Ga1 and Ga2 have 4 Se at 2.34 to 2.41 Å [GaSe₄ tetrahedron, angles 101 to 114°]. Se1 has 1 Ga at 2.34 Å and 4 Ba at 3.25 to 3.35 Å. Se2 has 2 Ga at 2.39 and 2.41 Å, 1 Li at 2.52 Å and 2 Ba at 3.34 and 3.86 Å. Se3 has 2 Ga at 2.40 and 2.41 Å (108° apart) and 3 Ba (1 at 3.38, 1 at 3.39 and 1 at 4.15 Å). The shortest Li–Ga distance is 3.24 Å and Ga–Ga 3.85 Å.", "Formation energy: −1.406 eV per atom, from bcc Li (space group Im-3m), bcc Ba (space group Im-3m), α-Ga (space group Cmce) and trigonal Se (space group P3_121).", "Magnetism: no moments.", "r²SCAN had relaxed the crystal to 28.05 Å³ per atom.", "Band gap (HSEsol): 2.90 eV, direct, at Γ. On this structure r²SCAN's gap is 2.53 eV, and direct."]}, "run_times": {"this_calculation": ["The learned potential PET-MAD, first guess at the structure, which DFT may not use (44 atoms): 14 s on 4 vCPUs (Intel Xeon).", "r²SCAN single point, 3 runs (44 atoms): from 24 s (32 k-points) to 31 s (8 k-points, spin-polarised) on 16 vCPUs (AMD EPYC), summing to 81 s.", "r²SCAN single point (44 atoms, 4 k-points): 39 s on 4 vCPUs (Intel Xeon).", "r²SCAN relaxation (44 atoms, 8 k-points, 5 steps): 27 s on 16 vCPUs (AMD EPYC).", "HSEsol relaxation (44 atoms, 4 k-points, 4 steps): 9.2 min on 32 vCPUs (AMD EPYC).", "r²SCAN single point with band energies, 2 runs (44 atoms, 8 k-points): 35 s (bands at 14 k-points) and 75 s (bands at 46 k-points) on 16 vCPUs (AMD EPYC).", "HSEsol single point with band energies (44 atoms, 4 k-points, bands at 2 k-points): 4.3 min on 32 vCPUs (AMD EPYC).", "Together these used 8.3 vCPU-hours."]}}